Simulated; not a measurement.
{"property": "hyperfine couplings of a paramagnetic defect, as ESR and ENDOR would see them", "host": "wurtzite GaN", "formula": "GaN", "defect": "Mn on a site of Ga next to Sn on a site of Ga", "symbol": "Mn_Ga–Sn_Ga", "charge": 1, "spin_S": "2", "method": "Every coupling is calculated by DFT, and not measured, in the plane-wave PAW program VASP 6.6.1 (a patched build), with the tensors as in Szász, Hornos, Marsman and Gali (Phys. Rev. B 88, 075202). Each is under its method's name: the screened hybrid HSE06; DD-PBE0, an unscreened hybrid with a share of 1/ε∞ = 0.184 of exact exchange (with ε∞ from r²SCAN in our DFT code); the meta-GGA r²SCAN; or the GGA PBEsol. With less exact exchange a trapped carrier tends to spread further. The cell has 156 sites, on r²SCAN's lattice from our DFT code, with the Γ point alone, a cutoff of 405 eV and the PAW files Ga_d_GW, Mn_pv, N and Sn_d_GW. The starting structure and the spin came from an earlier search over sites, shapes and spins, in r²SCAN and HSE06 in our DFT code. HSE06 relaxed it at that spin, aiming at forces under 0.05 eV/Å. Each method was then made self-consistent at that one structure and spin, from HSE06's orbitals. To show the one k-point's error, which is probably smaller in the hybrids, PBEsol was also run on a 2×2×2 Monkhorst–Pack mesh. The contact term includes VASP's perturbative term for the core's polarisation at Mn and N, which VASP finds with a GGA's potential in every method. It leaves out the frozen core's polarisation at Ga and Sn. No zero-field splitting is given, since this method can't give one for spins on heavier atoms or on separate anions. The calculation is scalar-relativistic, with no spin–orbit coupling, and so has no g shift and no orbital term. It has no vibrations either. Nuclear spins, moments and abundances are from EasySpin's table, after Stone (IAEA INDC(NDS)-0658 and 0650).", "lab_check": "For transition-metal guests' own nuclei, the method missed its check against 28 measured couplings: HSE06's median error in a coupling's size was 39%, with 8 within 30%. DD-PBE0's was 39%, r²SCAN's 51% and PBEsol's 48%. Even the 16 d³ and d⁵ ions of V to Fe, which have little orbital moment, were all too small in size in HSE06, by 30 to 57%. The 5 d⁷ and d⁸ ions of Co, Ni and Cu, whose orbital term is left out, were all too large, by 15 to 216%. For nuclei other than transition-metal guests' own, the method passed its check against 73 measured couplings of 45 centres: HSE06's median error in a coupling's size was 7%, with 65 within 30%. DD-PBE0's was 7%, r²SCAN's 10% and PBEsol's 19%. HSE06's median error in 16 measured quadrupole couplings' sizes was 8%, and 58 of 71 centres had the point group of their source's model. Signs weren't checked, and many of the measured values were read from abstracts or from others' tables. Another 8 measured centres have no finished calculation.", "known_error": "In tests in HSE06 on a few centres, the largest coupling of the atom with the most spin changed by up to 7% in a cell twice as large (5 centres, in SiC, AlN, Si₃N₄ and HfO₂), by up to 3% with a higher cutoff and finer grids (9 centres), and by under 1% when relaxed further (10). In the first two of those tests, weaker couplings changed by up to 11% and 6%. All of those were at the Γ point. For five more centres in smaller cells of InGaZnO₄, In₂O₃ and ZnO, three of them at a mean-value point, the higher cutoff and finer grids changed none by over 4%. In narrower gaps the spin reaches further, and the errors are larger: for Se⁺ in Si, in PBEsol, 512 sites on a mesh changed the nearest Si's coupling by about 20%, and a weaker one by over a factor of two. Each PAW file was tested on a few small radicals or free ions, against all-electron X2C in PySCF in the same functional, with the coupling's operator by our own code. Each isotope below has VASP's error in a for the worst test with s-like spin, and for the worst with pure p or d spin, whose a comes from polarisation alone, where there was such a test. Those errors are percentages of the all-electron HSE06 value, and a positive one lies on the side away from zero. With p or d spin, much of r²SCAN's and PBEsol's difference from HSE06 in a is this error in the core's treatment, so b and the atoms' spins compare the functionals more fairly. The field gradients weren't tested in that way. Quadrupole couplings of B, Zn, Ga, Ge and In may be somewhat off. Searching 61 defects again, with three times the random moves, found a lower state at 7 of their 183 stable charges (4%).", "definitions": "Couplings are for H = S·A·I, with the state's whole spin S, and include the sign of the isotope's magnetic moment. The isotropic part a is the contact term. The axial part b is half of the dipolar principal value of largest size, so an axial tensor has a + 2b along its axis and a − b across it. At g = 2, 28.0 MHz splits a line by 1 mT. Vzz is the electric field gradient's principal value of largest size, and η is |Vxx − Vyy|/|Vzz|. In the methods other than HSE06, b and Vzz are from the principal values whose axes lie nearest to HSE06's. An atom's spin is the net spin, in electrons, of all the space that is nearer to it than to any other atom, so a vacancy's is shared among its neighbours. The parts by angular momentum are those within its PAW sphere, which misses much of a diffuse orbital and can take in some of a neighbour's. Places are in Å from the defect's middle. They and the axes are in the Cartesian frame of the primitive cell below. A small v is a vacancy.", "notes": ["Spin lies in the d shell of Mn. Except in high-spin d⁵ and octahedral d³, the missing orbital term can change its couplings by up to a factor of three, or even their sign."], "structure_in_HSE06": {"in_words": "One Mn lies on a 4-fold site of Ga, with 4 N at 1.94 to 2.06 Å. One Sn lies on a 4-fold site of Ga, with 4 N at 2.02 to 2.05 Å. Those two atoms are 3.27 Å apart.", "atoms_as_element_x_y_z_spin": ["Mn 0.80 -1.43 0.01 3.82", "Sn -0.80 1.43 -0.01 0.01", "N 0.78 -1.37 1.95 -0.06", "N 2.46 -2.26 -0.59 0.03", "N -0.87 -2.24 -0.58 0.01", "N 0.87 0.51 -0.68 0.08", "N -2.48 0.48 -0.65 0.00", "N -0.81 3.36 -0.65 0.01", "N -0.81 1.42 2.04 0.00"]}, "spin_on_all_atoms_by_element": {"HSE06": {"Ga": 0.09, "Mn": 3.82, "N": 0.08, "Sn": 0.01}, "DD-PBE0": {"Ga": 0.1, "Mn": 3.76, "N": 0.13, "Sn": 0.01}, "r²SCAN": {"Ga": 0.11, "Mn": 3.72, "N": 0.16, "Sn": 0.01}, "PBEsol": {"Ga": 0.14, "Mn": 3.54, "N": 0.3, "Sn": 0.01}, "PBEsol on the mesh": {"Ga": 0.14, "Mn": 3.54, "N": 0.3, "Sn": 0.01}}, "isotopes": {"⁵⁵Mn": {"I": "5/2", "γ/2π_MHz/T": 10.529, "Q_barn": 0.33, "natural_abundance_percent": 100.0, "tests_on_radicals": {"with pure d spin": {"all_electron_a_in_HSE06_MHz": -291, "VASP's_error_percent": {"HSE06": -9, "r²SCAN": 13, "PBEsol": 0}}}}, "¹¹⁹Sn": {"I": "1/2", "γ/2π_MHz/T": -15.966, "natural_abundance_percent": 8.59, "tests_on_radicals": {"with s-like spin": {"all_electron_a_in_HSE06_MHz": -4108, "VASP's_error_percent": {"HSE06": -2, "r²SCAN": -3, "PBEsol": 4}}, "with pure p spin": {"all_electron_a_in_HSE06_MHz": -1134, "VASP's_error_percent": {"HSE06": -9, "r²SCAN": -22, "PBEsol": 8}}, "VASP's_error_in_b_in_HSE06_percent": 0}}, "⁶⁹Ga": {"I": "3/2", "γ/2π_MHz/T": 10.248, "Q_barn": 0.171, "natural_abundance_percent": 60.108, "tests_on_radicals": {"with s-like spin": {"all_electron_a_in_HSE06_MHz": 1783, "VASP's_error_percent": {"HSE06": -1, "r²SCAN": -3, "PBEsol": 0}}, "with pure p spin": {"all_electron_a_in_HSE06_MHz": -310, "VASP's_error_percent": {"HSE06": 22, "r²SCAN": 31, "PBEsol": 5}}, "VASP's_error_in_b_in_HSE06_percent": -2}}, "¹⁴N": {"I": "1", "γ/2π_MHz/T": 3.078, "Q_barn": 0.02044, "natural_abundance_percent": 99.632, "tests_on_radicals": {"with s-like spin": {"all_electron_a_in_HSE06_MHz": 127, "VASP's_error_percent": {"HSE06": 2, "r²SCAN": 13, "PBEsol": 5}}, "with pure p spin": {"all_electron_a_in_HSE06_MHz": 26.2, "VASP's_error_percent": {"HSE06": 6, "r²SCAN": 67, "PBEsol": 22}}, "VASP's_error_in_b_in_HSE06_percent": 3}}}, "about_the_shells": "No symmetry was imposed on the runs. The approximate point group has those of the crystal's operations that keep the nearby atoms within 0.07 Å (0.2 Å in a flexible network, if its bonds match), and the main spins and their couplings within 15%, in HSE06 or on a mesh if one was run. Spins and tensors are averaged over it, since the supercell and its k-point often have less symmetry than the defect. Where they split like nuclei by more than that, the group found is too low. A shell is the nuclei of one element that lie about as far from the defect's middle and whose principal values match within about 5% of the largest, by symmetry or by chance. Its values are their mean, and its place, neighbours and axis are those of one of them. Only the defect's own atoms, those with the most spin and the most strongly coupled are given, and none that lies nearly as close to the defect's image in the next cell. The values are for one frozen structure, whose spin can be gathered on fewer atoms than ESR finds. A real centre that hops or tunnels between like distortions shows their average, and one on another of the host's sites may differ.", "approximate_point_group": "C1", "shells": [{"nucleus": "⁵⁵Mn", "count": 1, "role": "the defect's own and the one with the most spin in HSE06", "place_Å": "0.80 -1.43 0.01", "neighbours": "4 N at 1.94 to 2.06 Å", "spin_on_each_atom": {"HSE06": 3.819, "DD-PBE0": 3.758, "r²SCAN": 3.717, "PBEsol": 3.545, "PBEsol on the mesh": 3.54}, "spin_in_its_sphere_in_HSE06": {"s": 0.027, "p": 0.053, "d": 3.648}, "isotropic_a_MHz": {"HSE06": -92.6, "DD-PBE0": -90.6, "r²SCAN": -66.1, "PBEsol": -79.5, "PBEsol on the mesh": -79.2}, "core's_part_of_a_in_HSE06_MHz": -235, "axial_b_MHz": {"HSE06": 23.7, "DD-PBE0": 23.5, "r²SCAN": 22.1, "PBEsol": 21.8, "PBEsol on the mesh": 22.0}, "principal_values_in_HSE06_MHz": [-127, -106, -45.2], "axis_of_b_in_HSE06": "-0.04 1.00 0.01", "quadrupole_coupling_eQVzz/h_MHz": {"HSE06": 67.3, "DD-PBE0": 64.1, "r²SCAN": 61.2, "PBEsol": 53.4, "PBEsol on the mesh": 54.4}, "η_in_HSE06": 0.52}, {"nucleus": "¹¹⁹Sn", "count": 1, "role": "the defect's own", "place_Å": "-0.80 1.43 -0.01", "from_the_nearest_atom_with_the_most_spin_Å": 3.27, "neighbours": "4 N at 2.02 to 2.05 Å", "spin_on_each_atom": {"HSE06": 0.008, "DD-PBE0": 0.009, "r²SCAN": 0.01, "PBEsol": 0.013, "PBEsol on the mesh": 0.013}, "spin_in_its_sphere_in_HSE06": {"s": 0.003, "p": 0.003, "d": 0.004, "f": 0.001}, "isotropic_a_MHz": {"HSE06": -32.9, "DD-PBE0": -36.5, "r²SCAN": -44.3, "PBEsol": -54.3, "PBEsol on the mesh": -57.2}, "axial_b_MHz": {"HSE06": -1.66, "DD-PBE0": -1.76, "r²SCAN": -1.78, "PBEsol": -1.99, "PBEsol on the mesh": -2.0}, "principal_values_in_HSE06_MHz": [-36.3, -31.9, -30.6], "axis_of_b_in_HSE06": "0.83 -0.18 -0.53"}, {"nucleus": "⁶⁹Ga", "count": 1, "place_Å": "-2.46 -1.36 0.04", "from_the_nearest_atom_with_the_most_spin_Å": 3.26, "neighbours": "4 N at 1.92 to 1.96 Å", "spin_on_each_atom": {"HSE06": 0.013, "DD-PBE0": 0.013, "r²SCAN": 0.015, "PBEsol": 0.017, "PBEsol on the mesh": 0.017}, "spin_in_its_sphere_in_HSE06": {"s": 0.004, "p": 0.006, "d": 0.003}, "isotropic_a_MHz": {"HSE06": 17.4, "DD-PBE0": 18.5, "r²SCAN": 21.5, "PBEsol": 23.5, "PBEsol on the mesh": 24.2}, "axial_b_MHz": {"HSE06": 1.11, "DD-PBE0": 1.15, "r²SCAN": 1.19, "PBEsol": 1.26, "PBEsol on the mesh": 1.25}, "principal_values_in_HSE06_MHz": [19.6, 16.6, 15.9], "axis_of_b_in_HSE06": "0.83 -0.45 -0.34", "quadrupole_coupling_eQVzz/h_MHz": {"HSE06": 10.8, "DD-PBE0": 10.6, "r²SCAN": 10.3, "PBEsol": 10.0, "PBEsol on the mesh": 9.95}, "η_in_HSE06": 0.7}, {"nucleus": "⁶⁹Ga", "count": 1, "place_Å": "2.40 -2.27 2.61", "from_the_nearest_atom_with_the_most_spin_Å": 3.16, "neighbours": "4 N at 1.94 to 1.96 Å", "spin_on_each_atom": {"HSE06": 0.01, "DD-PBE0": 0.01, "r²SCAN": 0.011, "PBEsol": 0.013, "PBEsol on the mesh": 0.013}, "spin_in_its_sphere_in_HSE06": {"s": 0.004, "p": 0.007, "d": 0.001}, "isotropic_a_MHz": {"HSE06": 16.5, "DD-PBE0": 17.2, "r²SCAN": 20.0, "PBEsol": 20.5, "PBEsol on the mesh": 21.3}, "axial_b_MHz": {"HSE06": 1.19, "DD-PBE0": 1.24, "r²SCAN": 1.28, "PBEsol": 1.43, "PBEsol on the mesh": 1.42}, "principal_values_in_HSE06_MHz": [18.9, 15.6, 15.1], "axis_of_b_in_HSE06": "0.81 -0.42 0.41", "quadrupole_coupling_eQVzz/h_MHz": {"HSE06": 6.06, "DD-PBE0": 6.01, "r²SCAN": 5.87, "PBEsol": 5.98, "PBEsol on the mesh": 6.04}, "η_in_HSE06": 0.8}, {"nucleus": "⁶⁹Ga", "count": 1, "place_Å": "-0.83 -2.26 2.61", "from_the_nearest_atom_with_the_most_spin_Å": 3.18, "neighbours": "4 N at 1.94 to 1.95 Å", "spin_on_each_atom": {"HSE06": 0.01, "DD-PBE0": 0.011, "r²SCAN": 0.012, "PBEsol": 0.014, "PBEsol on the mesh": 0.014}, "spin_in_its_sphere_in_HSE06": {"s": 0.004, "p": 0.007, "d": 0.001}, "isotropic_a_MHz": {"HSE06": 16.4, "DD-PBE0": 17.0, "r²SCAN": 19.9, "PBEsol": 20.2, "PBEsol on the mesh": 21.3}, "axial_b_MHz": {"HSE06": 1.22, "DD-PBE0": 1.27, "r²SCAN": 1.32, "PBEsol": 1.48, "PBEsol on the mesh": 1.46}, "principal_values_in_HSE06_MHz": [18.9, 15.5, 15.0], "axis_of_b_in_HSE06": "0.81 0.43 -0.41", "quadrupole_coupling_eQVzz/h_MHz": {"HSE06": -4.43, "DD-PBE0": -4.4, "r²SCAN": -4.31, "PBEsol": -4.27, "PBEsol on the mesh": -4.31}, "η_in_HSE06": 0.93}, {"nucleus": "⁶⁹Ga", "count": 1, "place_Å": "2.40 -4.10 0.03", "from_the_nearest_atom_with_the_most_spin_Å": 3.11, "neighbours": "4 N at 1.94 to 1.95 Å", "spin_on_each_atom": {"HSE06": 0.011, "DD-PBE0": 0.011, "r²SCAN": 0.012, "PBEsol": 0.015, "PBEsol on the mesh": 0.016}, "spin_in_its_sphere_in_HSE06": {"s": 0.003, "p": 0.005, "d": 0.002}, "isotropic_a_MHz": {"HSE06": 14.4, "DD-PBE0": 15.2, "r²SCAN": 17.1, "PBEsol": 18.3, "PBEsol on the mesh": 19.4}, "axial_b_MHz": {"HSE06": 0.95, "DD-PBE0": 0.99, "r²SCAN": 0.98, "PBEsol": 1.11, "PBEsol on the mesh": 1.11}, "principal_values_in_HSE06_MHz": [16.3, 13.9, 12.9], "axis_of_b_in_HSE06": "-0.10 0.98 -0.20", "quadrupole_coupling_eQVzz/h_MHz": {"HSE06": -3.22, "DD-PBE0": -3.29, "r²SCAN": -3.37, "PBEsol": -3.59, "PBEsol on the mesh": -3.54}, "η_in_HSE06": 0.7}, {"nucleus": "⁶⁹Ga", "count": 2, "place_Å": "-0.82 -4.09 0.03", "from_the_nearest_atom_with_the_most_spin_Å": 3.12, "neighbours": "4 N at 1.94 to 1.95 Å", "spin_on_each_atom": {"HSE06": 0.011, "DD-PBE0": 0.012, "r²SCAN": 0.013, "PBEsol": 0.015, "PBEsol on the mesh": 0.015}, "spin_in_its_sphere_in_HSE06": {"s": 0.003, "p": 0.005, "d": 0.003}, "isotropic_a_MHz": {"HSE06": 13.9, "DD-PBE0": 14.7, "r²SCAN": 16.8, "PBEsol": 17.9, "PBEsol on the mesh": 19.4}, "axial_b_MHz": {"HSE06": 0.95, "DD-PBE0": 0.99, "r²SCAN": 1.0, "PBEsol": 1.09, "PBEsol on the mesh": 1.08}, "principal_values_in_HSE06_MHz": [15.8, 13.4, 12.5], "axis_of_b_in_HSE06": "0.10 0.97 -0.20", "quadrupole_coupling_eQVzz/h_MHz": {"HSE06": 3.72, "DD-PBE0": 3.73, "r²SCAN": 3.72, "PBEsol": 3.78, "PBEsol on the mesh": 3.81}, "η_in_HSE06": 0.63}, {"nucleus": "¹⁴N", "count": 1, "place_Å": "0.87 0.51 -0.68", "from_the_nearest_atom_with_the_most_spin_Å": 2.06, "neighbours": "2 Ga at 1.94 to 1.95 Å, 1 Sn at 2.02 Å and 1 Mn at 2.06 Å", "spin_on_each_atom": {"HSE06": 0.079, "DD-PBE0": 0.085, "r²SCAN": 0.092, "PBEsol": 0.103, "PBEsol on the mesh": 0.103}, "spin_in_its_sphere_in_HSE06": {"s": 0.007, "p": 0.033}, "isotropic_a_MHz": {"HSE06": 5.24, "DD-PBE0": 5.3, "r²SCAN": 6.61, "PBEsol": 5.39, "PBEsol on the mesh": 5.36}, "core's_part_of_a_in_HSE06_MHz": -0.61, "axial_b_MHz": {"HSE06": 0.79, "DD-PBE0": 0.81, "r²SCAN": 0.85, "PBEsol": 0.82, "PBEsol on the mesh": 0.81}, "principal_values_in_HSE06_MHz": [6.82, 4.79, 4.11], "axis_of_b_in_HSE06": "0.09 0.90 -0.43", "quadrupole_coupling_eQVzz/h_MHz": {"HSE06": -1.6, "DD-PBE0": -1.57, "r²SCAN": -1.52, "PBEsol": -1.41, "PBEsol on the mesh": -1.38}, "η_in_HSE06": 0.81}], "agreement_between_methods": {"about": "Each is against HSE06. The overlap is 1 − Σ|s − s′|/Σ(|s| + |s′|) over all atoms, and is 1 where their spins are the same. The counts and the mean are over the shells above that have a principal value of 5 MHz or more in HSE06, and the mean is of the changes' sizes, in the principal value whose axis lies nearest to that of HSE06's largest.", "DD-PBE0": {"overlap_of_the_atoms'_spins": 0.99, "shells_with_the_same_sign_of_a": "8 of 8", "same_strongest_shell": true, "mean_change_in_the_largest_principal_value_percent": 5}, "r²SCAN": {"overlap_of_the_atoms'_spins": 0.97, "shells_with_the_same_sign_of_a": "8 of 8", "same_strongest_shell": true, "mean_change_in_the_largest_principal_value_percent": 22}, "PBEsol": {"overlap_of_the_atoms'_spins": 0.93, "shells_with_the_same_sign_of_a": "8 of 8", "same_strongest_shell": true, "mean_change_in_the_largest_principal_value_percent": 26}}, "host_crystal": {"space_group": "P6_3mc", "primitive_cell_Å": ["3.1839 0.0000 0.0000", "-1.5920 2.7574 0.0000", "0.0000 0.0000 5.1846"], "supercell_matrix": [[3, -1, 1], [-2, -3, 2], [1, -2, -2]], "nearest_image_Å": 12.6}, "run_times": ["a rough start in PBEsol or PBEsol+U, an HSE06 relaxation, and the couplings in HSE06 and then in the three other methods, and in PBEsol on a mesh, in VASP (156 atoms): 25,800 s on 32 vCPUs (AMD EPYC)."]}